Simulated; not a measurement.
{"guest": "Sb", "face": "ε-TaN(10-11)", "about": "Sb in place of N, from the face inwards. That bears on whether it gathers at the face of a growing film of TaN, or is buried in it. The face was cut from the crystal with a = 5.21, c = 2.91 Å, with N outermost.", "method": "Plane-wave PAW DFT in VASP 6.6.1, with its usual datasets at 450 eV. rev-vdW-DF2 made the structures, from the proposals of the learned potential PET-MAD. RPBE, BEEF-vdW and r²SCAN+rVV10 are single points on those, with all lengths scaled to each one's own lattice. The face is an ideal one, in a small cell with no other defect, and energies are electronic unless they say otherwise. The slab is Ta45N45, 11.6 Å thick with its lowest 33 atoms held, in a cell of 0.84 nm² by 25.2 Å. Its k-mesh is 2×2 shifted for structures and 4×4 shifted for energies, which are extrapolated from a Gaussian smearing of 0.2 eV, and have a dipole correction. The slab's runs have no spin, and each state was tested for a magnet from one start in rev-vdW-DF2. Against rev-vdW-DF2's, lengths are +0.8% in RPBE, +0.4% in BEEF-vdW, -0.2% in r²SCAN+rVV10. The guest is counted from SbH3 less 3/2 H2, in the gas, and the atom that it replaces from NH3 less 3/2 H2, in the gas, which needn't be in equilibrium with this compound.", "search": "One N atom was replaced in each of 4 of its planes. At each site, PET-MAD relaxed 32 starts up to 1.5 Å off the site, and DFT the lowest one or two that stayed within 2.4 Å of it and left the other atoms on theirs. Any structure in which whole planes of the film had slid was set aside, even if lower, since these values are for the unfaulted film. The guest may be lower between the atoms, on top of the face, or where a neighbour has filled the site, none of which is sought here, and nor is any barrier.", "known_errors": ["Our check against measurements, mostly quoted ones, had only lone atoms in pure metals, with no halogen and only two on a lattice site. It added the interstitials' zero-point energies. For the deepest H's energy against the enthalpy of solution in the bulk, in 14 cases (H), rev-vdW-DF2 was off by a mean 0.11 eV (24% of their mean size), and by 21% in the changes between them, which met our mark. The first figure is 42% in RPBE, 52% in BEEF-vdW and 23% in r²SCAN+rVV10. For the face's state against the deepest, beside the enthalpy of segregation, in 15 cases (C, S, Si and H), rev-vdW-DF2 was off by a mean 0.29 eV (23% of their mean size), and by 56% in the changes between them, which missed our mark. The first figure is 25% in RPBE, 25% in BEEF-vdW and 30% in r²SCAN+rVV10. Those on a lattice site were off by 0.70 eV (50%) and 0.75 eV (79%), against measurements that we had marked beforehand as weak.", "In random samples, the differences between a case's states and tops moved by a mean 0.01 eV (1% of their mean size) and at most 0.10 eV, in 174 cases, with two more k-points each way in rev-vdW-DF2. Lone atoms' formation energies then moved by a mean 0.01 eV (1% of their mean size) and at most 0.14 eV, in 171 cases. The Bader charges' grid wasn't tested.", "Our DFT code, a second code with its own datasets, differed on the energies between states and tops by a mean 0.02 eV (1% of their mean size) and at most 0.14 eV, in 122 cases, and in r²SCAN+rVV10 by a mean 0.02 eV (1% of their mean size) and at most 0.15 eV, in 122 cases. It didn't repeat the formation energies.", "On lattice sites, a larger slab moved those differences in rev-vdW-DF2 by a mean 0.11 eV (13% of their mean size) and at most 0.53 eV, in 18 cases, and the formation energies by a mean 0.09 eV (5% of their mean size) and at most 0.59 eV, in 20 cases.", "Between the atoms, a larger slab moved those differences in rev-vdW-DF2 by a mean 0.08 eV (4% of their mean size) and at most 0.37 eV, in 9 cases, and the formation energies by a mean 0.05 eV (4% of their mean size) and at most 0.20 eV, in 9 cases.", "With three times the starts, on the same potential, 1 of 119 states and 1 of 15 tops were new or over 0.05 eV lower."], "sites": [{"site_under_the_outermost_atoms_Å": 0.0, "the_guest_lies": "beside or over the vacancy, rather than in it", "formation_energy_eV": {"rev-vdW-DF2": -0.68, "RPBE": -0.69, "BEEF-vdW": -0.73, "r²SCAN+rVV10": -0.71, "range": "0.05 eV, 7% of their mean size", "signs": "agree"}, "energy_over_that_at_4.8_Å_eV": {"rev-vdW-DF2": -9.15, "RPBE": -8.78, "BEEF-vdW": -8.98, "r²SCAN+rVV10": -9.62, "range": "0.84 eV, 9% of their mean size", "signs": "agree"}, "in_rev-vdW-DF2": {"move_off_the_site_Å": 1.29, "height_over_the_clean_face's_outermost_atoms_Å": 1.28, "nearest_neighbours_Å": {"Ta": [2.72, 2.87, 3.02]}, "bader_charge_e": -0.65, "largest_move_of_a_film_atom_Å": 0.07, "it_and_its_neighbours_Å": "Sb 0.00 0.00 1.28; Ta -0.13 -2.00 -0.56; Ta 1.80 0.59 -0.87; Ta -1.55 0.51 -1.26"}}, {"site_under_the_outermost_atoms_Å": 0.8, "the_guest_lies": "beside or over the vacancy, rather than in it", "formation_energy_eV": {"rev-vdW-DF2": -0.47, "RPBE": -0.53, "BEEF-vdW": -0.56, "r²SCAN+rVV10": -0.44, "range": "0.12 eV, 24% of their mean size", "signs": "agree"}, "energy_over_that_at_4.8_Å_eV": {"rev-vdW-DF2": -8.94, "RPBE": -8.63, "BEEF-vdW": -8.82, "r²SCAN+rVV10": -9.35, "range": "0.72 eV, 8% of their mean size", "signs": "agree"}, "in_rev-vdW-DF2": {"move_off_the_site_Å": 2.02, "height_over_the_clean_face's_outermost_atoms_Å": 1.16, "nearest_neighbours_Å": {"N": [2.63], "Ta": [2.81, 2.96, 3.09]}, "bader_charge_e": -0.37, "largest_move_of_a_film_atom_Å": 0.18, "it_and_its_neighbours_Å": "Sb 0.00 0.00 1.16; N 0.64 -2.27 0.00; Ta 1.48 1.71 -0.51; Ta -1.80 1.21 -0.86; Ta -0.91 -1.68 -1.27"}}, {"site_under_the_outermost_atoms_Å": 2.4, "outcome": "No minimum was found with the guest on that site. DFT's starts ended 1 with the guest over 2.4 Å from the site and 2 with one of the film's atoms moved by over 1.5 Å."}, {"site_under_the_outermost_atoms_Å": 4.8, "the_guest_lies": "in the site", "formation_energy_eV": {"rev-vdW-DF2": 8.47, "RPBE": 8.1, "BEEF-vdW": 8.26, "r²SCAN+rVV10": 8.91, "range": "0.81 eV, 10% of their mean size", "signs": "agree"}, "in_rev-vdW-DF2": {"move_off_the_site_Å": 0.27, "height_over_the_clean_face's_outermost_atoms_Å": -4.71, "nearest_neighbours_Å": {"Ta": [2.41, 2.51, 2.52, 2.53, 2.55], "N": [2.8, 2.86, 2.86]}, "bader_charge_e": -0.57, "largest_move_of_a_film_atom_Å": 0.54, "it_and_its_neighbours_Å": "Sb 0.00 0.00 -4.71; Ta 1.87 0.70 -6.05; Ta -1.18 1.83 -3.47; Ta 0.45 -1.12 -2.50; Ta -0.46 -2.42 -5.26; Ta -2.03 0.40 -6.20; N 1.45 -2.34 -4.16; N -1.22 2.38 -5.71; N 0.58 1.18 -2.17"}}], "doubts": ["Some of these results are doubtful; see the notes after them."], "notes_on_the_results": {"doubts": ["The state at 0.0 Å isn't the lowest that was found. A structure with the guest over 2.4 Å from the site lies 0.61 eV lower, in rev-vdW-DF2 on the structures' mesh, and such structures weren't sought for themselves."]}, "run_times": ["rev-vdW-DF2 single points on a crystal at several volumes in VASP (6 atoms): 472 s on 16 vCPUs (AMD EPYC).", "RPBE single points on a crystal at several volumes in VASP (6 atoms): 100 s on 16 vCPUs (AMD EPYC).", "BEEF-vdW single points on a crystal at several volumes in VASP (6 atoms): 478 s on 16 vCPUs (AMD EPYC).", "r²SCAN+rVV10 single points on a crystal at several volumes in VASP (6 atoms): 345 s on 16 vCPUs (Intel Xeon).", "a search with the learned potential PET-MAD, 5 runs (90 atoms): 65 to 100 s each on 16 vCPUs (AMD EPYC, Intel Xeon).", "rev-vdW-DF2 relaxation of a slab in VASP, with the learned potential PET-MAD choosing the steps, 9 runs (90 atoms): 645 to 5,054 s each on 16 vCPUs (AMD EPYC, Intel Xeon).", "rev-vdW-DF2 single point on a slab in VASP, with Bader's charges by critic2, 4 runs (90 atoms): 1,120 to 1,569 s each on 16 vCPUs (AMD EPYC).", "RPBE, BEEF-vdW and r²SCAN+rVV10 single points on a slab in VASP, 4 runs (90 atoms): 3,563 to 5,643 s each on 16 vCPUs (AMD EPYC, Intel Xeon).", "rev-vdW-DF2 test for spin in VASP, 4 runs (90 atoms): 1,271 to 7,945 s each on 16 vCPUs (AMD EPYC, Intel Xeon).", "rev-vdW-DF2 relaxation of a molecule, and its single points in four functionals, in VASP, 3 runs (2 to 4 atoms): 132 to 213 s each on 16 vCPUs (AMD EPYC, Intel Xeon)."]}